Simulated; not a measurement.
{"formula": "AgTe", "space_group": "Pnma", "property": "effective masses", "method": {"name": "r²SCAN+rVV10 without spin–orbit coupling or phonons, as the bare bands' conductivity masses, averaged over each edge's carriers at 300 K", "program": "The DFT code and BoltzTraP2 26.3.1", "known_error": "In our tests against HSE06 with spin–orbit coupling, r²SCAN's mean masses were 8% off for the electrons of 12 semiconductors and 13% off for the holes of nine, which were mostly too light."}, "notes": ["A carrier's mass is the harmonic mean over directions.", "The distance to the next band is the least at one k-point, among the states within 0.1 eV of the edge.", "Spin–orbit coupling on its heavy atoms can change the masses markedly.", "Coordinates of k are in the reciprocal axes of the conventional cell.", "The remaining notes are on the crystal's structure and ground state.", "r²SCAN+rVV10 puts Cu's and Ag's filled d levels too high, so such a compound's gap is typically 0.6 to 1.1 eV too narrow, and can close."], "caution": "The crystal's structure or ground state is in some doubt; see the notes after the results.", "values": {"electron_mass_mₑ": 0.23, "electron_masses_by_direction_mₑ": {"along b": 0.12, "along a": 0.31, "along c": 0.74}, "electron_density_of_states_mass_mₑ": 0.28, "effective_density_of_conduction_states_at_300_K_per_cm3": 3.7e+18, "conduction_bottom_at": "Γ", "distance_to_the_next_conduction_band_eV": 0.4, "hole_mass_mₑ": 1.1, "hole_masses_by_direction_mₑ": {"along a": 0.87, "along b": 0.96, "along c": 2.4}, "hole_density_of_states_mass_mₑ": 2.1, "effective_density_of_valence_states_at_300_K_per_cm3": 7.8e+19, "valence_top_at": "near k = (0, 0, 0.11)", "distance_to_the_next_valence_band_eV": 0.0}, "structure": {"cell": {"a": 19.889, "b": 8.941, "c": 4.656}, "sites": [["Ag", "4c", 0.0578, 0.25, 0.2099], ["Ag", "4c", 0.3457, 0.25, 0.2155], ["Ag", "8d", 0.0688, 0.4959, 0.6086], ["Te", "4c", 0.2402, 0.25, 0.8109], ["Te", "4c", 0.4746, 0.25, 0.7993], ["Te", "8d", 0.1586, 0.0226, 0.0692]], "relaxed_in": "r²SCAN+rVV10", "starting_structure": "a calculated one from the Materials Project"}, "ground_state": {"method": "r²SCAN+rVV10", "program": "dft", "energy_above_hull_meV_per_atom": 8, "magnetic_order": "none"}, "notes_on_the_results": {"notes": ["The remaining notes are on the crystal's structure and ground state.", "Learned potentials relaxed some other structures of this formula and put them higher, and DFT didn't calculate them, so one may still be lower."]}, "run_times": {"this_property": ["r²SCAN+rVV10 single point with band energies, 6 runs (32 atoms, 30 k-points): from 25 s (bands at 24 k-points) to 3.9 min (bands at 320 k-points) on 16 vCPUs (AMD EPYC), summing to 15 min.", "BoltzTraP2, band interpolation and Boltzmann transport (32 atoms, 8 bands, 634 irreducible k-points): 9 s on 4 vCPUs (AMD EPYC).", "Together these used 4.0 vCPU-hours."]}}